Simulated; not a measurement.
{"series": "A molecule breaks one of a surface atom's bonds (the etchant: HF; the surface: Si₀.₅Ge₀.₅(100)-(2×1), with one H on each dimer atom; the site: 5; the bond: to *Si (a back bond); the atom's end groups: F₂; the atom's bonds to the solid: 2; the earlier steps: 1 × HF)", "what_changes": "the proton's relay", "about": "These values are gathered from the members' own records, and the series may have further members that aren't given here. A pair of members is compared in the methods that have both. The methods disagree on it if two put it in opposite orders, each by more than any stated margin, and it's otherwise too close to tell if one is within that margin. Signs are counted likewise. A percentage is null where the mean size is within the margin. Agreement between methods doesn't show that they're right.", "quantities": [{"quantity": "the barrier from the lowest earlier minimum on the surface to the saddle, in eV", "methods_and_checks": ["Plane-wave PAW DFT on slabs in VASP 6.6.1, with no zero-point terms. A learned potential proposed the structures, r²SCAN+rVV10 converged them, and any other method is a single point on those. Where 17 saddles from the same search were set against experiments, mostly for small molecules on silicon and metals, r²SCAN+rVV10's energy from the gas was off by 0.38 eV on average (70% of their mean size), and too low in 16. Against seven measured activation energies of eliminations from silanes, halodisilanes and germanes in the gas, r²SCAN+rVV10 with zero-point terms was off by 0.18 eV on average (8%), and missed our mark on the changes between like reactions (0.28 eV off, or about 100% of their mean size). On those molecules ωB97M-V (7%) and CCSD(T) (5%) met our marks. The highest step of one atom's removal didn't predict the measured activation energies of eight whole etches of Si and SiO₂, and missed our mark. Three of those, all by halogens or their atoms, had a stage for which no path to a stable product was found, and the other five were off by 0.8 eV on average (about 80%). These checks, and any counts of repeated searches, are from calculations in our DFT code, another code. The quickest 26 of 28 steps that were searched afresh in both codes had the same sort of outcome, though in one a search found only a part of the path. Their r²SCAN+rVV10 barriers and other energies differed by a mean 0.018 eV (under 2%), and by at most 0.05 eV but for two reaction energies (0.13 and 0.28 eV), whose searches probably found different products. The other 2 weren't compared. RPBE has no dispersion term, so can put a state that dispersion binds, as it does a large adsorbed molecule, far too high. The methods' agreement is therefore also counted without it. A value “on a cluster” is a hybrid's on the slab, corrected to the named method on a cluster that is cut from it, and so isn't independent of that hybrid's."], "members": [{"member": "H₂O", "note": "Its own record lists a doubt.", "r²SCAN+rVV10": 1.85, "HSE06-D3(BJ)": 2.09, "rev-vdW-DF2": 1.8, "RPBE": 2.0, "ωB97M-V on a cluster": 2.23}, {"member": "none", "note": "Its own record lists a doubt.", "r²SCAN+rVV10": 1.87, "CCSD(T) on a cluster": 2.32, "HSE06-D3(BJ)": 2.07, "rev-vdW-DF2": 1.82, "RPBE": 1.84, "ωB97M-V on a cluster": 2.2}], "agreement": {"margin": 0.03, "all methods but RPBE and ωB97M-V on a cluster and CCSD(T) on a cluster": {"on_each_member's_sign": {"agree": 2, "disagree": 0}, "on_each_pair's_order": {"agree": 0, "disagree": 0, "too_close_to_tell": 1}}, "all methods": {"on_each_member's_sign": {"agree": 2, "disagree": 0}, "on_each_pair's_order": {"agree": 0, "disagree": 0, "too_close_to_tell": 1}}, "HSE06-D3(BJ) against r²SCAN+rVV10": {"on_each_member's_sign": {"agree": 2, "disagree": 0}, "on_each_pair's_order": {"agree": 0, "disagree": 0, "too_close_to_tell": 1}, "mean_difference": 0.22, "mean_absolute_difference_as_percent_of_the_mean_size": 11.8, "mean_absolute_difference_in_changes_between_members_as_percent_of_their_mean_size": null}, "rev-vdW-DF2 against r²SCAN+rVV10": {"on_each_member's_sign": {"agree": 2, "disagree": 0}, "on_each_pair's_order": {"agree": 0, "disagree": 0, "too_close_to_tell": 1}, "mean_difference": -0.05, "mean_absolute_difference_as_percent_of_the_mean_size": 2.7, "mean_absolute_difference_in_changes_between_members_as_percent_of_their_mean_size": null}, "RPBE against r²SCAN+rVV10": {"on_each_member's_sign": {"agree": 2, "disagree": 0}, "on_each_pair's_order": {"agree": 0, "disagree": 0, "too_close_to_tell": 1}, "mean_difference": 0.06, "mean_absolute_difference_as_percent_of_the_mean_size": 4.8, "mean_absolute_difference_in_changes_between_members_as_percent_of_their_mean_size": null}, "ωB97M-V on a cluster against r²SCAN+rVV10": {"on_each_member's_sign": {"agree": 2, "disagree": 0}, "on_each_pair's_order": {"agree": 0, "disagree": 0, "too_close_to_tell": 1}, "mean_difference": 0.355, "mean_absolute_difference_as_percent_of_the_mean_size": 19.1, "mean_absolute_difference_in_changes_between_members_as_percent_of_their_mean_size": null}}}, {"quantity": "the largest rise on the whole way from the reactants to the products, any desorption included, in eV", "methods_and_checks": ["Plane-wave PAW DFT on slabs in VASP 6.6.1, with no zero-point terms. A learned potential proposed the structures, r²SCAN+rVV10 converged them, and any other method is a single point on those. Where 17 saddles from the same search were set against experiments, mostly for small molecules on silicon and metals, r²SCAN+rVV10's energy from the gas was off by 0.38 eV on average (70% of their mean size), and too low in 16. Against seven measured activation energies of eliminations from silanes, halodisilanes and germanes in the gas, r²SCAN+rVV10 with zero-point terms was off by 0.18 eV on average (8%), and missed our mark on the changes between like reactions (0.28 eV off, or about 100% of their mean size). On those molecules ωB97M-V (7%) and CCSD(T) (5%) met our marks. The highest step of one atom's removal didn't predict the measured activation energies of eight whole etches of Si and SiO₂, and missed our mark. Three of those, all by halogens or their atoms, had a stage for which no path to a stable product was found, and the other five were off by 0.8 eV on average (about 80%). These checks, and any counts of repeated searches, are from calculations in our DFT code, another code. The quickest 26 of 28 steps that were searched afresh in both codes had the same sort of outcome, though in one a search found only a part of the path. Their r²SCAN+rVV10 barriers and other energies differed by a mean 0.018 eV (under 2%), and by at most 0.05 eV but for two reaction energies (0.13 and 0.28 eV), whose searches probably found different products. The other 2 weren't compared. RPBE has no dispersion term, so can put a state that dispersion binds, as it does a large adsorbed molecule, far too high. The methods' agreement is therefore also counted without it. A value “on a cluster” is a hybrid's on the slab, corrected to the named method on a cluster that is cut from it, and so isn't independent of that hybrid's."], "members": [{"member": "H₂O", "note": "Its own record lists a doubt.", "r²SCAN+rVV10": 1.85, "HSE06-D3(BJ)": 2.09, "rev-vdW-DF2": 1.8, "RPBE": 2.0, "ωB97M-V on a cluster": 2.23}, {"member": "none", "note": "Its own record lists a doubt.", "r²SCAN+rVV10": 1.87, "CCSD(T) on a cluster": 2.32, "HSE06-D3(BJ)": 2.07, "rev-vdW-DF2": 1.82, "RPBE": 1.84, "ωB97M-V on a cluster": 2.2}], "agreement": {"margin": 0.03, "all methods but RPBE and ωB97M-V on a cluster and CCSD(T) on a cluster": {"on_each_member's_sign": {"agree": 2, "disagree": 0}, "on_each_pair's_order": {"agree": 0, "disagree": 0, "too_close_to_tell": 1}}, "all methods": {"on_each_member's_sign": {"agree": 2, "disagree": 0}, "on_each_pair's_order": {"agree": 0, "disagree": 0, "too_close_to_tell": 1}}, "HSE06-D3(BJ) against r²SCAN+rVV10": {"on_each_member's_sign": {"agree": 2, "disagree": 0}, "on_each_pair's_order": {"agree": 0, "disagree": 0, "too_close_to_tell": 1}, "mean_difference": 0.22, "mean_absolute_difference_as_percent_of_the_mean_size": 11.8, "mean_absolute_difference_in_changes_between_members_as_percent_of_their_mean_size": null}, "rev-vdW-DF2 against r²SCAN+rVV10": {"on_each_member's_sign": {"agree": 2, "disagree": 0}, "on_each_pair's_order": {"agree": 0, "disagree": 0, "too_close_to_tell": 1}, "mean_difference": -0.05, "mean_absolute_difference_as_percent_of_the_mean_size": 2.7, "mean_absolute_difference_in_changes_between_members_as_percent_of_their_mean_size": null}, "RPBE against r²SCAN+rVV10": {"on_each_member's_sign": {"agree": 2, "disagree": 0}, "on_each_pair's_order": {"agree": 0, "disagree": 0, "too_close_to_tell": 1}, "mean_difference": 0.06, "mean_absolute_difference_as_percent_of_the_mean_size": 4.8, "mean_absolute_difference_in_changes_between_members_as_percent_of_their_mean_size": null}, "ωB97M-V on a cluster against r²SCAN+rVV10": {"on_each_member's_sign": {"agree": 2, "disagree": 0}, "on_each_pair's_order": {"agree": 0, "disagree": 0, "too_close_to_tell": 1}, "mean_difference": 0.355, "mean_absolute_difference_as_percent_of_the_mean_size": 19.1, "mean_absolute_difference_in_changes_between_members_as_percent_of_their_mean_size": null}}}, {"quantity": "the saddle's energy from the gas, in eV", "methods_and_checks": ["Plane-wave PAW DFT on slabs in VASP 6.6.1, with no zero-point terms. A learned potential proposed the structures, r²SCAN+rVV10 converged them, and any other method is a single point on those. Where 17 saddles from the same search were set against experiments, mostly for small molecules on silicon and metals, r²SCAN+rVV10's energy from the gas was off by 0.38 eV on average (70% of their mean size), and too low in 16. Against seven measured activation energies of eliminations from silanes, halodisilanes and germanes in the gas, r²SCAN+rVV10 with zero-point terms was off by 0.18 eV on average (8%), and missed our mark on the changes between like reactions (0.28 eV off, or about 100% of their mean size). On those molecules ωB97M-V (7%) and CCSD(T) (5%) met our marks. The highest step of one atom's removal didn't predict the measured activation energies of eight whole etches of Si and SiO₂, and missed our mark. Three of those, all by halogens or their atoms, had a stage for which no path to a stable product was found, and the other five were off by 0.8 eV on average (about 80%). These checks, and any counts of repeated searches, are from calculations in our DFT code, another code. The quickest 26 of 28 steps that were searched afresh in both codes had the same sort of outcome, though in one a search found only a part of the path. Their r²SCAN+rVV10 barriers and other energies differed by a mean 0.018 eV (under 2%), and by at most 0.05 eV but for two reaction energies (0.13 and 0.28 eV), whose searches probably found different products. The other 2 weren't compared. RPBE has no dispersion term, so can put a state that dispersion binds, as it does a large adsorbed molecule, far too high. The methods' agreement is therefore also counted without it. A value “on a cluster” is a hybrid's on the slab, corrected to the named method on a cluster that is cut from it, and so isn't independent of that hybrid's."], "members": [{"member": "H₂O", "note": "Its own record lists a doubt.", "r²SCAN+rVV10": 0.79, "HSE06-D3(BJ)": 1.18, "rev-vdW-DF2": 0.84, "RPBE": 1.7, "ωB97M-V on a cluster": 1.31}, {"member": "none", "note": "Its own record lists a doubt.", "r²SCAN+rVV10": 1.43, "CCSD(T) on a cluster": 1.97, "HSE06-D3(BJ)": 1.7, "rev-vdW-DF2": 1.44, "RPBE": 1.78, "ωB97M-V on a cluster": 1.81}], "agreement": {"margin": 0.03, "all methods but RPBE and ωB97M-V on a cluster and CCSD(T) on a cluster": {"on_each_member's_sign": {"agree": 2, "disagree": 0}, "on_each_pair's_order": {"agree": 1, "disagree": 0}}, "all methods": {"on_each_member's_sign": {"agree": 2, "disagree": 0}, "on_each_pair's_order": {"agree": 1, "disagree": 0}}, "HSE06-D3(BJ) against r²SCAN+rVV10": {"on_each_member's_sign": {"agree": 2, "disagree": 0}, "on_each_pair's_order": {"agree": 1, "disagree": 0}, "mean_difference": 0.33, "mean_absolute_difference_as_percent_of_the_mean_size": 29.7, "mean_absolute_difference_in_changes_between_members_as_percent_of_their_mean_size": 18.7}, "rev-vdW-DF2 against r²SCAN+rVV10": {"on_each_member's_sign": {"agree": 2, "disagree": 0}, "on_each_pair's_order": {"agree": 1, "disagree": 0}, "mean_difference": 0.03, "mean_absolute_difference_as_percent_of_the_mean_size": 2.7, "mean_absolute_difference_in_changes_between_members_as_percent_of_their_mean_size": 6.2}, "RPBE against r²SCAN+rVV10": {"on_each_member's_sign": {"agree": 2, "disagree": 0}, "on_each_pair's_order": {"agree": 1, "disagree": 0}, "mean_difference": 0.63, "mean_absolute_difference_as_percent_of_the_mean_size": 56.8, "mean_absolute_difference_in_changes_between_members_as_percent_of_their_mean_size": 87.5}, "ωB97M-V on a cluster against r²SCAN+rVV10": {"on_each_member's_sign": {"agree": 2, "disagree": 0}, "on_each_pair's_order": {"agree": 1, "disagree": 0}, "mean_difference": 0.45, "mean_absolute_difference_as_percent_of_the_mean_size": 40.5, "mean_absolute_difference_in_changes_between_members_as_percent_of_their_mean_size": 21.9}}}, {"quantity": "the adsorption energy, in eV", "methods_and_checks": ["Plane-wave PAW DFT on slabs in VASP 6.6.1, with no zero-point terms. A learned potential proposed the structures, r²SCAN+rVV10 converged them, and any other method is a single point on those. Where 17 saddles from the same search were set against experiments, mostly for small molecules on silicon and metals, r²SCAN+rVV10's energy from the gas was off by 0.38 eV on average (70% of their mean size), and too low in 16. Against seven measured activation energies of eliminations from silanes, halodisilanes and germanes in the gas, r²SCAN+rVV10 with zero-point terms was off by 0.18 eV on average (8%), and missed our mark on the changes between like reactions (0.28 eV off, or about 100% of their mean size). On those molecules ωB97M-V (7%) and CCSD(T) (5%) met our marks. The highest step of one atom's removal didn't predict the measured activation energies of eight whole etches of Si and SiO₂, and missed our mark. Three of those, all by halogens or their atoms, had a stage for which no path to a stable product was found, and the other five were off by 0.8 eV on average (about 80%). These checks, and any counts of repeated searches, are from calculations in our DFT code, another code. The quickest 26 of 28 steps that were searched afresh in both codes had the same sort of outcome, though in one a search found only a part of the path. Their r²SCAN+rVV10 barriers and other energies differed by a mean 0.018 eV (under 2%), and by at most 0.05 eV but for two reaction energies (0.13 and 0.28 eV), whose searches probably found different products. The other 2 weren't compared. RPBE has no dispersion term, so can put a state that dispersion binds, as it does a large adsorbed molecule, far too high. The methods' agreement is therefore also counted without it. A value “on a cluster” is a hybrid's on the slab, corrected to the named method on a cluster that is cut from it, and so isn't independent of that hybrid's."], "members": [{"member": "H₂O", "note": "Its own record lists a doubt.", "r²SCAN+rVV10": -1.07, "HSE06-D3(BJ)": -0.91, "rev-vdW-DF2": -0.96, "RPBE": -0.3, "ωB97M-V on a cluster": -0.91}, {"member": "none", "note": "Its own record lists a doubt.", "r²SCAN+rVV10": -0.45, "CCSD(T) on a cluster": -0.35, "HSE06-D3(BJ)": -0.37, "rev-vdW-DF2": -0.39, "RPBE": -0.06, "ωB97M-V on a cluster": -0.39}], "agreement": {"margin": 0.03, "all methods but RPBE and ωB97M-V on a cluster and CCSD(T) on a cluster": {"on_each_member's_sign": {"agree": 2, "disagree": 0}, "on_each_pair's_order": {"agree": 1, "disagree": 0}}, "all methods": {"on_each_member's_sign": {"agree": 2, "disagree": 0}, "on_each_pair's_order": {"agree": 1, "disagree": 0}}, "HSE06-D3(BJ) against r²SCAN+rVV10": {"on_each_member's_sign": {"agree": 2, "disagree": 0}, "on_each_pair's_order": {"agree": 1, "disagree": 0}, "mean_difference": 0.12, "mean_absolute_difference_as_percent_of_the_mean_size": 15.8, "mean_absolute_difference_in_changes_between_members_as_percent_of_their_mean_size": 12.9}, "rev-vdW-DF2 against r²SCAN+rVV10": {"on_each_member's_sign": {"agree": 2, "disagree": 0}, "on_each_pair's_order": {"agree": 1, "disagree": 0}, "mean_difference": 0.085, "mean_absolute_difference_as_percent_of_the_mean_size": 11.2, "mean_absolute_difference_in_changes_between_members_as_percent_of_their_mean_size": 8.1}, "RPBE against r²SCAN+rVV10": {"on_each_member's_sign": {"agree": 2, "disagree": 0}, "on_each_pair's_order": {"agree": 1, "disagree": 0}, "mean_difference": 0.58, "mean_absolute_difference_as_percent_of_the_mean_size": 76.3, "mean_absolute_difference_in_changes_between_members_as_percent_of_their_mean_size": 61.3}, "ωB97M-V on a cluster against r²SCAN+rVV10": {"on_each_member's_sign": {"agree": 2, "disagree": 0}, "on_each_pair's_order": {"agree": 1, "disagree": 0}, "mean_difference": 0.11, "mean_absolute_difference_as_percent_of_the_mean_size": 14.5, "mean_absolute_difference_in_changes_between_members_as_percent_of_their_mean_size": 16.1}}}, {"quantity": "the reaction energy, in eV", "methods_and_checks": ["Plane-wave PAW DFT on slabs in VASP 6.6.1, with no zero-point terms. A learned potential proposed the structures, r²SCAN+rVV10 converged them, and any other method is a single point on those. Where 17 saddles from the same search were set against experiments, mostly for small molecules on silicon and metals, r²SCAN+rVV10's energy from the gas was off by 0.38 eV on average (70% of their mean size), and too low in 16. Against seven measured activation energies of eliminations from silanes, halodisilanes and germanes in the gas, r²SCAN+rVV10 with zero-point terms was off by 0.18 eV on average (8%), and missed our mark on the changes between like reactions (0.28 eV off, or about 100% of their mean size). On those molecules ωB97M-V (7%) and CCSD(T) (5%) met our marks. The highest step of one atom's removal didn't predict the measured activation energies of eight whole etches of Si and SiO₂, and missed our mark. Three of those, all by halogens or their atoms, had a stage for which no path to a stable product was found, and the other five were off by 0.8 eV on average (about 80%). These checks, and any counts of repeated searches, are from calculations in our DFT code, another code. The quickest 26 of 28 steps that were searched afresh in both codes had the same sort of outcome, though in one a search found only a part of the path. Their r²SCAN+rVV10 barriers and other energies differed by a mean 0.018 eV (under 2%), and by at most 0.05 eV but for two reaction energies (0.13 and 0.28 eV), whose searches probably found different products. The other 2 weren't compared. RPBE has no dispersion term, so can put a state that dispersion binds, as it does a large adsorbed molecule, far too high. The methods' agreement is therefore also counted without it. A value “on a cluster” is a hybrid's on the slab, corrected to the named method on a cluster that is cut from it, and so isn't independent of that hybrid's. A relay comes back unchanged, so it can't change this energy. Any differences here only show which forms of the surface and the product each case's search found."], "members": [{"member": "H₂O", "note": "Its own record lists a doubt.", "r²SCAN+rVV10": -0.3, "HSE06-D3(BJ)": -0.1, "rev-vdW-DF2": -0.22, "RPBE": 0.08, "ωB97M-V on a cluster": -0.27}, {"member": "none", "note": "Its own record lists a doubt.", "r²SCAN+rVV10": -0.3, "CCSD(T) on a cluster": -0.19, "HSE06-D3(BJ)": -0.1, "rev-vdW-DF2": -0.21, "RPBE": 0.09, "ωB97M-V on a cluster": -0.28}], "agreement": {"margin": 0.03, "all methods but RPBE and ωB97M-V on a cluster and CCSD(T) on a cluster": {"on_each_member's_sign": {"agree": 2, "disagree": 0}, "on_each_pair's_order": {"agree": 0, "disagree": 0, "too_close_to_tell": 1}}, "all methods": {"on_each_member's_sign": {"agree": 0, "disagree": 2}, "on_each_pair's_order": {"agree": 0, "disagree": 0, "too_close_to_tell": 1}}, "HSE06-D3(BJ) against r²SCAN+rVV10": {"on_each_member's_sign": {"agree": 2, "disagree": 0}, "on_each_pair's_order": {"agree": 0, "disagree": 0, "too_close_to_tell": 1}, "mean_difference": 0.2, "mean_absolute_difference_as_percent_of_the_mean_size": 66.7, "mean_absolute_difference_in_changes_between_members_as_percent_of_their_mean_size": null}, "rev-vdW-DF2 against r²SCAN+rVV10": {"on_each_member's_sign": {"agree": 2, "disagree": 0}, "on_each_pair's_order": {"agree": 0, "disagree": 0, "too_close_to_tell": 1}, "mean_difference": 0.085, "mean_absolute_difference_as_percent_of_the_mean_size": 28.3, "mean_absolute_difference_in_changes_between_members_as_percent_of_their_mean_size": null}, "RPBE against r²SCAN+rVV10": {"on_each_member's_sign": {"agree": 0, "disagree": 2}, "on_each_pair's_order": {"agree": 0, "disagree": 0, "too_close_to_tell": 1}, "mean_difference": 0.385, "mean_absolute_difference_as_percent_of_the_mean_size": 128.3, "mean_absolute_difference_in_changes_between_members_as_percent_of_their_mean_size": null}, "ωB97M-V on a cluster against r²SCAN+rVV10": {"on_each_member's_sign": {"agree": 2, "disagree": 0}, "on_each_pair's_order": {"agree": 0, "disagree": 0, "too_close_to_tell": 1}, "mean_difference": 0.025, "mean_absolute_difference_as_percent_of_the_mean_size": 8.3, "mean_absolute_difference_in_changes_between_members_as_percent_of_their_mean_size": null}}}]}